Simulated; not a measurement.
{"formula": "Ag4Ru6O19", "space_group": "I23", "property": "plasma frequency and Fermi velocity", "method": {"name": "r²SCAN", "program": "The DFT code and BoltzTraP2 26.3.1", "known_error": "In our tests on 28 metals, its plasma frequencies missed the measured ones by 13% in the median and were mostly too high, most of all in the magnets Fe and FeSn, at 1.7 and 2.6 times the measured."}, "notes": ["BoltzTraP2 interpolated the bands from 112 irreducible k-points. The sums over the Fermi surface are at 300 K, without spin–orbit coupling, averaged over magnetic domains. The plasma frequency is Drude's, unscreened. All electrons are taken to have one mean free path λ, which isn't calculated. Correlations that make electrons heavier are left out.", "These are the figures of the magnetic order that is given, and can change much with that order.", "The remaining notes are on the crystal's structure and ground state.", "Without a U, r²SCAN can turn an insulating oxide or halide with moments into a metal.", "r²SCAN can give a metal moments that are too large, or that the real one lacks, and can choose the wrong order."], "caution": "The crystal's structure or ground state is in some doubt; see the notes after the results.", "structure": {"cell": {"a": 9.049}, "sites": [["Ag", "8c", 0.1389, 0.1389, 0.1389], ["Ru", "12e", 0.1657, 0.5, 0], ["O", "2a", 0, 0, 0], ["O", "12d", 0.3666, 0, 0], ["O", "24f", 0.0124, 0.2866, 0.3307]], "relaxed_in": "r²SCAN", "starting_structure": "a calculated one from the Alexandria database"}, "values": {"plasma_frequency_eV": 1.09, "rms_fermi_velocity_1e5_m_per_s": 1.12, "resistivity_times_mean_free_path_1e-16_ohm_m2": 50.2, "spin_polarisation_of_current_percent": -12}, "ground_state": {"method": "r²SCAN", "program": "dft", "energy_above_hull_meV_per_atom": 93, "magnetic_order": "ferrimagnetic"}, "notes_on_the_results": {"notes": ["The mean plasma frequency is 0.72 eV for the majority spin and 0.81 eV for the minority spin, which add in squares. In these sums the two spins have 0.12 and 0.34 states per eV and atom, with root-mean-square velocities of 1.45 and 0.98 × 10⁵ m/s. With one relaxation time, the current's spin polarisation is 12%, in favour of the minority spin.", "The remaining notes are on the crystal's structure and ground state.", "In its magnetic order, a distortion shifts atoms by up to 0.07 Å, which is averaged out in the structure that is given.", "The ground state leaves out spin–orbit coupling, which is strong on Ru, and can change or remove the moments, and with them the order and any gap."]}, "run_times": {"this_property": ["r²SCAN single point with band energies, 3 runs (29 atoms, 256 k-points, spin-polarised): from 69 s (bands at 40 k-points) to 5.3 min (bands at 320 k-points) on 16 vCPUs (AMD EPYC), summing to 8.7 min.", "BoltzTraP2, band interpolation and Boltzmann transport, 2 runs (29 atoms, 20 bands): 8 s (40 irreducible k-points) and 8 s (112 irreducible k-points) on 4 vCPUs (AMD EPYC).", "Together these used 2.3 vCPU-hours."]}}